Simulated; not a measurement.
{"formula": "Rb4Zn2SnGe", "space_group": "Amm2", "property": "spin–orbit splittings at the band edges", "method": {"name": "r²SCAN with spin–orbit coupling", "program": "dft", "known_error": "In our tests on 11 semiconductors with no atom heavier than tellurium, r²SCAN's split-off energies were typically 5% under the measured ones (in Carrier and Wei, arXiv:cond-mat/0403409), while its gaps are usually too narrow, and its spin splittings have had only one test against measurement (Sakano et al., arXiv:1205.3005)."}, "notes": ["The bands, and so the gap, were made self-consistent with spin–orbit coupling, with no atom moved.", "Coordinates of k are in the reciprocal axes of the conventional cell."], "values": {"r²SCAN_gap_without_the_coupling_eV": 0.63, "r²SCAN_gap_with_the_coupling_eV": 0.63, "valence_top_at": "zone-boundary point k = (0, 1, 0)", "conduction_bottom_at": "Γ", "valence_spin_splitting_meV": 0, "valence_spin_splitting_coefficient_α_eV_Å": 0.07, "conduction_spin_splitting_meV": 0, "conduction_spin_splitting_coefficient_α_eV_Å": 0.15}, "structure": {"cell": {"a": 6.583, "b": 11.2, "c": 8.054}, "sites": [["Rb", "4d", 0, 0.1624, 0], ["Rb", "4e", 0.5, 0.1704, 0.3025], ["Zn", "4c", 0.2716, 0, 0.6698], ["Sn", "2a", 0, 0, 0.4363], ["Ge", "2b", 0.5, 0, 0.9002]], "relaxed_in": "r²SCAN", "starting_structure": "a calculated one from the Open Quantum Materials Database"}, "ground_state": {"method": "r²SCAN", "program": "dft", "energy_above_hull_meV_per_atom": 0, "magnetic_order": "none"}, "notes_on_the_results": {"notes": ["Without the coupling, neither edge is a threefold level that lies clear of the other bands, so no split-off energy is given.", "Spins at the valence edge: the band's two branches lie within 1 meV of each other. Near the zone-boundary point k = (0, 1, 0) they part by 2αk, with a linear coefficient α of 0.07 eV Å along [0 1 0] and next to nothing across it. The spins keep mostly to one axis, along [1 0 0]. Their component along it makes up 99% of their squared length, with each direction of k weighted by its splitting squared. Rashba's pattern makes up 59% of the spins' squared length, with the same weights.", "Spins at the conduction edge: the band's two branches lie within 1 meV of each other. Near Γ they part by 2αk, with a linear coefficient α of 0.15 eV Å along [1 0 0] and next to nothing across it. The spins keep mostly to one axis, along [0 1 0]. Their component along it makes up 96% of their squared length, with each direction of k weighted by its splitting squared. Rashba's pattern makes up 70% of the spins' squared length, with the same weights.", "The remaining notes are on the crystal's structure and ground state.", "At its size, the gap in r²SCAN is typically 20 to 40% too narrow, by our tests, and can be under half the real one."]}, "run_times": {"this_property": ["r²SCAN+SOC single point with band energies (8 atoms, 60 k-points, with a search for the band edges over many further k-points): 57 s on 16 vCPUs (Intel Xeon)."]}}